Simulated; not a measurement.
{"formula": "Mg4Ga5Sn", "space_group": "P4/mmm", "property": "electric field gradients and quadrupole couplings", "method": {"name": "r²SCAN", "program": "dft", "known_error": "In our tests on 74 crystals, 83 quadrupole couplings of various elements lay typically 10% from the measured ones, and within 25% four times in five, though small ones can be far off."}, "notes": ["The gradients are for atoms at rest. Vzz is the tensor's principal value of largest size. A coupling is the size of eQVzz/h, for the isotope's tabulated quadrupole moment Q (Stone, IAEA, INDC(NDS)-0833, 2021). A site's number counts its element's sites in the structure's order.", "Spin–orbit coupling is left out, which can move the gradients at and beside Sn. In our tests it moved some heavy elements' by next to nothing, and Bi's in Bi₂Se₃ by over half."], "caution": "Some of these results are doubtful; see the notes after them.", "structure": {"cell": {"a": 3.116, "c": 20.044}, "sites": [["Mg", "2g", 0, 0, 0.0966], ["Mg", "2g", 0, 0, 0.2885], ["Ga", "1c", 0.5, 0.5, 0], ["Ga", "2h", 0.5, 0.5, 0.193], ["Ga", "2h", 0.5, 0.5, 0.387], ["Sn", "1b", 0, 0, 0.5]], "relaxed_in": "r²SCAN", "starting_structure": "a calculated one from the Alexandria database"}, "values": {"sites": {"Mg1": {"Vzz_1e21_V_per_m2": 0.12, "asymmetry": 0.0, "isotope": "25Mg", "quadrupole_coupling_size_MHz": 0.572, "highest_NQR_line_MHz": 0.172}, "Mg2": {"Vzz_1e21_V_per_m2": 0.23, "asymmetry": 0.0, "isotope": "25Mg", "quadrupole_coupling_size_MHz": 1.09, "highest_NQR_line_MHz": 0.326}, "Ga1": {"Vzz_1e21_V_per_m2": -2.5, "asymmetry": 0.0, "Vzz_axis": "along c", "isotope": "69Ga", "quadrupole_coupling_size_MHz": 10.3, "highest_NQR_line_MHz": 5.16}, "Ga2": {"Vzz_1e21_V_per_m2": -3.26, "asymmetry": 0.0, "Vzz_axis": "along c", "isotope": "69Ga", "quadrupole_coupling_size_MHz": 13.5, "highest_NQR_line_MHz": 6.75}, "Ga3": {"Vzz_1e21_V_per_m2": -0.5, "asymmetry": 0.0, "Vzz_axis": "along c", "isotope": "69Ga", "quadrupole_coupling_size_MHz": 2.09, "highest_NQR_line_MHz": 1.04}, "Sn": {"Vzz_1e21_V_per_m2": null}}}, "ground_state": {"method": "r²SCAN", "program": "dft", "energy_above_hull_meV_per_atom": 132, "magnetic_order": "none"}, "notes_on_the_results": {"notes": ["In 10²¹ V/m², Vzz comes out as +1.94 (asymmetry 0.00) at Sn. That isn't given as a value, since it changes much with the k-points.", "At Ga1, a coarser mesh of k-points changes the gradient by 5%.", "At Ga3, a coarser mesh of k-points changes the gradient by 19%.", "By Löwdin's projections, Ga1's p orbital along the axis of Vzz holds 1.08 electrons, and the two across it 0.86 each on average; Ga2's p orbital along the axis of Vzz holds 1.10 electrons, and the two across it 0.86 each on average; Ga3's p orbital along the axis of Vzz holds 0.80 electrons, and the two across it 0.72 each on average. These counts move charge from anions to cations, so they compare only between sites with like neighbours, and to about 0.03 electron. In our tests such counts followed large changes of a gradient, but not always those of about 10%.", "At Mg1 and Mg2, a coarser mesh of k-points may change the gradient by up to a quarter, or by 0.04 × 10²¹ V/m² where it is small.", "The remaining notes are on the crystal's structure and ground state.", "The crystal's relaxation moved far from the starting structure."]}, "run_times": {"this_property": ["r²SCAN single point with electric field gradients (10 atoms, 2,028 k-points): 12 s on 16 vCPUs (AMD EPYC).", "r²SCAN single point with electric field gradients (10 atoms, 968 k-points): 34 s on 4 vCPUs (AMD EPYC).", "r²SCAN single point (10 atoms, 400 k-points): 21 s on 4 vCPUs (AMD EPYC).", "Together these used 6.9 vCPU-minutes."]}}